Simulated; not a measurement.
{"formula": "K3Na(SeO3)2", "space_group": "P-3m1", "property": "effective masses", "method": {"name": "r²SCAN without spin–orbit coupling or phonons, as the bare bands' conductivity masses, averaged over each edge's carriers at 300 K", "program": "The DFT code and BoltzTraP2 26.3.1", "known_error": "We have no test on bands as narrow as its holes', whose masses depend strongly on the functional, and whose real carriers often hop as small polarons, while in our tests the electrons' masses of 12 semiconductors were 8% off HSE06's."}, "notes": ["A carrier's mass is the harmonic mean over directions.", "The distance to the next band is the least at one k-point, among the states within 0.1 eV of the edge.", "The remaining notes are on the crystal's structure and ground state.", "The gap in r²SCAN is typically 20 to 30% too narrow, by our tests."], "structure": {"cell": {"a": 5.908, "c": 6.939}, "sites": [["K", "1a", 0, 0, 0], ["K", "2d", "1/3", "2/3", 0.3527], ["Na", "1b", 0, 0, 0.5], ["Se", "2d", "1/3", "2/3", 0.8188], ["O", "6i", 0.1838, 0.8162, 0.7147]], "relaxed_in": "r²SCAN", "starting_structure": "a calculated one, made by putting other elements into a structure from the Materials Project or the Crystallography Open Database and relaxing it with the learned potential PET-OMat"}, "values": {"electron_mass_mₑ": 1.3, "electron_masses_by_direction_mₑ": {"in the ab plane": 1.2, "along c": 1.3}, "electron_density_of_states_mass_mₑ": 1.9, "effective_density_of_conduction_states_at_300_K_per_cm3": 6.6e+19, "conduction_bottom_at": "K", "distance_to_the_next_conduction_band_eV": 0.73, "hole_mass_mₑ": 11, "hole_masses_by_direction_mₑ": {"in the ab plane": 14, "along c": 7.7}, "hole_density_of_states_mass_mₑ": 10, "effective_density_of_valence_states_at_300_K_per_cm3": 7.9e+20, "valence_top_at": "A", "distance_to_the_next_valence_band_eV": 0.13}, "ground_state": {"method": "r²SCAN", "program": "dft", "energy_above_hull_meV_per_atom": 1, "magnetic_order": "none"}, "notes_on_the_results": {"notes": ["The remaining notes are on the crystal's structure and ground state.", "The crystal's relaxation began in space group P-3 with 12 atoms in the primitive cell, and ended within 0.03 Å of the higher symmetry of space group P-3m1."]}, "run_times": {"this_property": ["r²SCAN single point with band energies, 2 runs (12 atoms, 4×4×4 k-mesh): 17 s (bands at 52 k-points) and 19 s (bands at 53 k-points) on 4 vCPUs (Intel Xeon).", "r²SCAN single point with band energies, 3 runs (12 atoms, 4×4×4 k-mesh): from 7 s to 18 s (both of those: bands at 320 k-points) on 16 vCPUs, summing to 33 s.", "BoltzTraP2, band interpolation and Boltzmann transport (12 atoms, 6 bands, 355 irreducible k-points): 7 s on 4 vCPUs (AMD EPYC).", "Together these used 12 vCPU-minutes."]}}